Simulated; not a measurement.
{"formula": "Ba3Sc2F12", "space_group": "P4/mbm", "property": "Seebeck coefficient against doping and temperature", "of": {"carriers": "holes"}, "method": {"name": "Boltzmann equation at a constant relaxation time, on r²SCAN's bands with spin–orbit coupling", "program": "The DFT code and BoltzTraP2 26.3.1", "known_error": "In our only tests with gaps over 1 eV in r²SCAN, on three oxides and TiCoSb, whose gaps reach 2.2 eV, it fell short of all 14 measured coefficients, typically by a third. Our checks add no k-points between the lines that a note describes, so a value can occasionally be off by several times what they show, above all where many bands cross near an edge, as in a supercell."}, "notes": ["Each mass is that of one parabolic band with as many holes and the same conductivity or Seebeck coefficient.", "The values without an axis are for grains of all orientations side by side.", "While one sign of carrier conducts, the coefficient depends on how the relaxation time changes with energy, and not on its length. The second set of values has scattering in proportion to the density of states, which in doped crystals missed measurements by more, nearly always falling short, and sometimes had the wrong sign.", "Doping only moves the Fermi level in the static crystal's bands, which is crude at 10²¹ per cm³. Phonon drag and polarons are left out, and whether the crystal can be so doped or so heated isn't calculated.", "The remaining notes are on the crystal's structure and ground state.", "The gap of a halide in r²SCAN is typically 25 to 35% too narrow, by our tests."], "caution": "Some of these results are doubtful; see the notes after them.", "values": {"net_doping_per_cm3": [1e+18, 1e+19, 1e+20, 1e+21], "seebeck_coefficient_microvolt_per_K": {"300 K": [712, 514, 319, 147], "600 K": [811, 613, 415, 223], "900 K": [858, 660, 461, 266]}, "seebeck_coefficient_with_scattering_by_density_of_states_microvolt_per_K": {"300 K": [629, 431, 235, 63], "600 K": [746, 547, 350, 164], "900 K": [813, 614, 417, 226]}, "seebeck_coefficient_by_axis_microvolt_per_K": {"a": {"300 K": [715, 517, 322, 148], "600 K": [799, 600, 402, 207], "900 K": [828, 630, 431, 232]}, "c": {"300 K": [682, 484, 290, null], "600 K": [904, 706, 510, 334], "900 K": [975, 776, 578, 383]}}, "conductivity_over_relaxation_time_1e18_per_ohm_m_s": {"300 K": [0.0035, 0.035, 0.34, 2.6], "600 K": [0.0019, 0.019, 0.18, 1.7], "900 K": [0.0014, 0.014, 0.14, 1.3]}, "conductivity_over_relaxation_time_by_axis_1e18_per_ohm_m_s": {"a": {"300 K": [0.0047, 0.047, 0.45, 3.5], "600 K": [0.0025, 0.025, 0.24, 2.2], "900 K": [0.0016, 0.016, 0.16, 1.5]}, "c": {"300 K": [0.001, 0.01, 0.098, null], "600 K": [0.00067, 0.0067, 0.066, 0.63], "900 K": [0.00084, 0.0084, 0.084, 0.86]}}, "fermi_level_below_the_valence_band_top_eV": {"300 K": [-0.15, -0.09, -0.03, 0.04], "600 K": [-0.38, -0.26, -0.14, -0.02], "900 K": [-0.63, -0.45, -0.27, -0.08]}, "conductivity_mass_in_electron_masses": {"300 K": [8.1, 8.1, 8.4, 11], "600 K": [15, 15, 15, 17], "900 K": [21, 21, 21, 22]}, "seebeck_mass_in_electron_masses": {"300 K": [5.4, 5.4, 5.5, 5.9], "600 K": [5.9, 5.9, 5.9, 5.8], "900 K": [5.6, 5.6, 5.6, 5.5]}, "highest_power_factor_over_relaxation_time_1e10_W_per_m_K2_s": {"300 K": 5.7, "600 K": 8.2, "900 K": 9.1}, "doping_at_that_power_factor_per_cm3": {"300 K": 7e+20, "600 K": 1e+21, "900 K": 1e+21}, "seebeck_coefficient_at_that_power_factor_microvolt_per_K": {"300 K": 168, "600 K": 223, "900 K": 266}, "gap_of_these_bands_eV": 6.84}, "structure": {"cell": {"a": 9.49, "c": 5.575}, "sites": [["Ba", "2a", 0, 0, 0], ["Ba", "4h", 0.1792, 0.6792, 0.5], ["Sc", "4g", 0.3681, 0.8681, 0], ["F", "4f", 0, 0.5, 0.2177], ["F", "4g", 0.2124, 0.7124, 0], ["F", "16l", 0.0567, 0.2298, 0.2527]], "relaxed_in": "r²SCAN", "starting_structure": "a calculated one from the Materials Cloud three-dimensional crystals database, as copied in the data set Massive Atomic Diversity"}, "ground_state": {"method": "r²SCAN", "program": "dft", "energy_above_hull_meV_per_atom": 0, "magnetic_order": "none"}, "notes_on_the_results": {"notes": ["The holes are so heavy that they may hop rather than move in bands, which the calculation assumes.", "The bands have a gap of 6.84 eV, against a gap of 6.85 eV without spin–orbit coupling.", "Within 0.3 eV of their top, the valence bands have maxima at Γ (one valley), at R (2 valleys, 0.08 eV lower), at Γ (one valley, 0.12 eV lower), at Z (one valley, 0.12 eV lower) and further off at other points. Valleys with a barrier of under 15 meV between them count as one. Where two bands cross, the interpolation can make the crossing look like a valley.", "The sums count the calculated bands' states within 1.2 eV of the band edges, with BoltzTraP2's limit on the Fermi function's argument (fd._FD_XMAX) set to 60. For the second set, our script finds the mean squared velocity at each energy in bins of 0.005 meV, on up to eight randomly shifted k-meshes.", "BoltzTraP2 interpolated the bands from 101 k-points that symmetry leaves distinct, and misses further points near the edges by about 1 meV. The crystal's lattice planes lie up to 9.5 Å apart, so each k-point near a band edge was put on a line of 12 across the zone, at right angles to those planes. As a check, the sums were repeated with lines of half as many, with other random shifts. That changes the given tables of Seebeck coefficients and conductivities by 5% or less, with a coefficient's size taken as at least 86 μV/K and at most 500. Any that it changes by over 5%, or doesn't give, is null, as is an axis's coefficient wherever its conductivity is. So is any mass or power factor that rests on one, or itself changes by over 10%, or whose best doping isn't settled.", "The highest power factor is sought among the dopings of 10¹⁷ to 10²¹ per cm³ that give the coefficient the carriers' own sign, and leave the Fermi level within 0.5 eV of the gap. At 600 and 900 K it is still rising at one of those limits."]}, "run_times": {"this_property": ["r²SCAN+SOC single point with band energies, 2 runs (34 atoms, 16 k-points): 29 s (bands at 15 k-points) and 37 s (bands at 32 k-points) on 16 vCPUs (AMD EPYC).", "r²SCAN+SOC single point with band energies (34 atoms, 16 k-points, bands at 84 k-points): 3.4 min on 16 vCPUs (Intel Xeon).", "BoltzTraP2, band interpolation and Boltzmann transport, 2 runs (34 atoms, 42 bands): 41 s (47 irreducible k-points) and 42 s (101 irreducible k-points) on 4 vCPUs (AMD EPYC).", "BoltzTraP2, band interpolation and search for valleys (34 atoms, 42 bands, 23 irreducible k-points): 2 s on 4 vCPUs (AMD EPYC).", "Together these used 78 vCPU-minutes."]}}